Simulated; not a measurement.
{"material": "amorphous Si₅₀P₂₀Ti₁₆B₁₄ oxide", "family": "silicate glasses and oxynitrides", "design": {"base": "Si", "second": "P", "second_percent": 20, "third": "Ti", "third_percent": 16, "fourth": "B", "fourth_percent": 14, "nitrogen": 0}, "nominal_atomic_percent": {"B": 4.62, "O": 67.0, "P": 6.6, "Si": 16.5, "Ti": 5.28}, "method": "The learned potential PET-MAD-S 1.6 cooled 6 melts of about 101 atoms (starting temperature 4100 to 4400 K) at 110 to 120 K/ps, with its pressure corrected to DFT's, to 45% of their starting temperature, and then to 300 K in a few ps. r²SCAN+rVV10 then relaxed each glass's atoms and volume at 0 K. Springs kept the hot anions from pairing. So fast a quench leaves more disorder than a real glass has, and the composition may really crystallise or unmix. VASP then calculated the cells in r²SCAN+rVV10 at one k-point, without spin. A cell counts as relaxed if no force is over 0.15 eV/Å. A learned potential proposes how the ions follow a strain or a field, and directions in which it slides are pinned. That can leave one cell's modulus a fifth too high. The moduli are Voigt's averages, an upper bound. Neighbours are counted within 1.32 times the cation's usual distance to its three nearest anions, and their means are over the cations. The mean bond length averages each kind of bond's median. The formation energy is from the elements' crystals and molecules, whose runs had their own cutoff and k-meshes, with no correction. The electrons' responses are plain r²SCAN's. The spectrum is of independent electrons on a finer mesh, with the empty bands raised by HSE06's shift. Tauc's line is fitted where α is 30,000 to 200,000 per cm, and no gap is given where it ends well below the cells' lowest transitions. The index is at 633 nm, from ε∞ in a finite field, with that spectrum's dispersion.", "check_against_measurements": {"summary": "Against measurements on dense films and bulk glasses of oxides and oxynitrides, this method's mean error, and its root-mean-square error in a change, were: density 1% low and 5% (45 cases); Young's modulus 18% low and 21% (29 cases); index 1% high and 3% (34 cases); dielectric constant κ 3% low and 37% (76 cases); Tauc gap 13% low and 23% (31 cases, and 1 with no value). Over amorphous materials of all sorts, they were 1% high and 2% for 50 bond lengths, and 1% high and 13% for 53 coordination numbers. No formation energy or thermal conductivity was compared.", "properties": {"density": {"bar": "met", "least_change_taken_as_resolved": "12%"}, "Young's modulus": {"bar": "missed, with an error in a change of 21% (23% among films), against a bar of 11% and 64% for predicting no change", "least_change_taken_as_resolved": "26%"}, "refractive index": {"bar": "missed, with an error in a change of 4.1% among films, against a bar of 3.5% and 19% for predicting no change", "least_change_taken_as_resolved": "7%"}, "dielectric constant κ": {"bar": "missed, with an error in a change of 37% (45% among films), against a bar of 15% and 90% for predicting no change", "least_change_taken_as_resolved": "57%"}, "Tauc gap": {"bar": "missed, with an error in a change of 23%, against a bar of 9% and 39% for predicting no change", "least_change_taken_as_resolved": "26%"}, "mean bond length": {"bar": "missed, with an error in a change of 2.7% among films, against a bar of 2% and 22% for predicting no change", "least_change_taken_as_resolved": "4%"}, "mean coordination number": {"bar": "missed, with an error in a change of 13% (15% among films), against a bar of 10% and 69% for predicting no change", "least_change_taken_as_resolved": "17%"}}}, "density_g_per_cm3": {"mean": 2.454, "standard_error": 0.045, "cells": 6}, "youngs_modulus_gpa": {"mean": 56.937, "standard_error": 3.059, "cells": 6}, "refractive_index": {"mean": 1.598, "standard_error": 0.013, "cells": 4}, "static_dielectric_constant": {"mean": 5.336, "standard_error": 0.219, "cells": 4}, "tauc_gap_ev": {"mean": 4.782, "standard_error": 0.358, "cells": 4}, "mean_coordination": {"mean": 4.015, "standard_error": 0.027, "cells": 6}, "mean_bond_length_angstrom": {"mean": 1.622, "standard_error": 0.004, "cells": 6}, "formation_energy_ev_per_atom": {"mean": -2.812, "standard_error": 0.013, "cells": 6}, "reuss_lower_bound_on_youngs_modulus_gpa": 43.377, "neighbours": {"B": {"O": {"number": 3.107, "median_distance_angstrom": 1.374}}, "O": {"B": {"number": 0.214, "median_distance_angstrom": 1.374}, "P": {"number": 0.394, "median_distance_angstrom": 1.546}, "Si": {"number": 0.985, "median_distance_angstrom": 1.616}, "Ti": {"number": 0.384, "median_distance_angstrom": 1.853}}, "P": {"O": {"number": 4.0, "median_distance_angstrom": 1.546}}, "Si": {"O": {"number": 4.0, "median_distance_angstrom": 1.616}}, "Ti": {"O": {"number": 4.875, "median_distance_angstrom": 1.853}}}, "spectrum": {"note": "Near and below the gap it includes the defect states that so fast a quench leaves.", "photon_energy_ev": [3.8, 4.3, 4.8, 5.3, 5.8, 6.3, 6.8, 7.3, 7.8], "epsilon_2": [0.001, 0.005, 0.096, 0.254, 0.851, 1.105, 1.085, 1.043, 1.026]}, "notes_on_the_results": {"remarks": ["HSE06's highest filled and lowest empty levels at Γ, which may be a defect's, lie 4.16, 3.92, 4.90, 4.45 eV apart in the cells. It puts the six levels on each side of the gap 1.32 eV further apart, on average, than r²SCAN does.", "Tauc's line is fitted to the cells' mean r²SCAN spectrum of independent electrons, raised by that much, where α is 30,000 to 200,000 cm⁻¹. α first reaches 10,000 cm⁻¹ at 4.75 eV and 100,000 cm⁻¹ at 5.70 eV.", "The cells' own indices are 1.604, 1.632, 1.574, 1.579, and those cells' mean density is 2.448 g/cm³."]}, "run_times": ["melt and quench on the learned potential PET-MAD-S 1.6 (with VASP's single points, to correct its pressure), 6 runs (97 to 103 atoms): 5,817 to 14,635 s each on 4 vCPUs (AMD EPYC).", "r²SCAN+rVV10 relaxation in VASP, 6 runs (97 to 103 atoms): 268 to 4,377 s each on 16 vCPUs (AMD EPYC, Intel Xeon).", "r²SCAN response to a field in VASP, 4 runs (97 to 103 atoms): 906 to 2,804 s each on 16 vCPUs (AMD EPYC, Intel Xeon).", "r²SCAN response to a field in VASP (again, by damped steps, as the Born charges had missed their sum rule), 2 runs (103 atoms): 2,741 to 3,158 s each on 16 vCPUs (AMD EPYC).", "r²SCAN+rVV10 force constants in VASP, 4 runs (97 to 103 atoms): 552 to 4,215 s each on 16 vCPUs (AMD EPYC, Intel Xeon).", "r²SCAN+rVV10 elastic constants in VASP, 6 runs (97 to 103 atoms): 818 to 1,370 s each on 16 vCPUs (AMD EPYC, Intel Xeon).", "HSE06 levels in VASP, 4 runs (97 to 103 atoms): 169 to 237 s each on 16 vCPUs (AMD EPYC, Intel Xeon).", "r²SCAN optical spectrum in VASP, 4 runs (97 to 103 atoms): 699 to 851 s each on 16 vCPUs (AMD EPYC)."]}